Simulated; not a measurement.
{"formula": "BiCrO4", "space_group": "P2/c", "property": "orbital make-up of the electronic states", "method": {"name": "r²SCAN+U+rVV10 (U = 1 eV on Cr), with Löwdin's projections of the states", "program": "our DFT code", "known_error": "In our tests on eleven compounds of Cr to Ni, VASP's U, which acts on other orbitals than our DFT code's, gave the d states 1 to 9 points more of the valence edge, in one made the lowest empty state another band's, and moved the d states' centre up by up to 0.4 eV and the anion's p down by up to 0.6 in the five where those were compared, while another choice of orbitals often changes a share by 10 to 60% of itself."}, "notes": ["Our DFT code projects the states on free atoms' orbitals, made orthogonal by Löwdin's method, and our own script averages over energy, so counts and shares are approximate.", "A shell's centre is the mean energy of the middle 80% of its filled states, over all its element's atoms, and its marks are the means around their 10% and 90% points. Its count includes its share of the bonds, so a formally empty shell has one too.", "What a shell has below the lowest energy that is counted, as in the 2s bands of N, O and F, is left out, so its count can be short.", "Energies are from the Fermi level, and states are counted down to −12 eV, or −17 for Bi 6s. A shell may have gaps between its marks, so its centre is a mean and needn't be a level. Weight in a distant band can pull a mark far out, and the centre too.", "The U lowers the filled states of the shell that it acts on and raises the empty ones, so these figures depend on its size.", "Densities of states are of both spins, and are converged to about 5%, except beside narrow peaks and in dips. Those at the Fermi level are averaged over about 0.1 eV, so beside a steep edge they take in its tail.", "The rest of the states lies in shells that aren't named, such as most elements' outer s, or in no orbital, as between the atoms. Most metals' empty p shells aren't projected on, so their neighbours' counts and shares take in part of that weight.", "These states are calculated without spin–orbit coupling, which would split Bi 6p.", "The remaining notes are on the crystal's structure and ground state.", "r²SCAN+U+rVV10 can choose the wrong magnetic order, or give one to a crystal that really has none."], "caution": "The crystal's structure or ground state is in some doubt; see the notes after the results.", "values": {"filled_shells": {"Bi 6s": {"electrons_per_atom": 1.7, "centre_eV": -9.29, "lower_mark_eV": -11.3, "upper_mark_eV": -2.6}, "Bi 6p": {"electrons_per_atom": 1.2, "centre_eV": -5.65, "lower_mark_eV": -6.9, "upper_mark_eV": -2.7}, "Cr 3d": {"electrons_per_atom": 3.9, "centre_eV": -5.13, "lower_mark_eV": -6.8, "upper_mark_eV": -1.5}, "O 2p": {"electrons_per_atom": 4.8, "centre_eV": -4.35, "lower_mark_eV": -6.7, "upper_mark_eV": -2.6}}, "states_at_the_fermi_level_per_eV_per_atom": 0.058, "mean_states_per_eV_per_atom_in_ranges_from_the_fermi_level": {"−1.5 to 0 eV": 0.11, "−0.3 to 0 eV": 0.047, "0 to 0.3 eV": 0.074, "0 to 1.5 eV": 0.25}, "shares_at_the_fermi_level_percent": {"Cr 3d": 48, "O 2p": 34, "Bi 6p": 10, "Bi 6s": 3, "the rest": 4}, "states_at_the_fermi_level_per_eV_per_atom_of_its_element": {"Bi 6s": 0.009, "Bi 6p": 0.036, "Cr 3d": 0.17, "O 2p": 0.03}}, "structure": {"cell": {"a": 5.94, "b": 10.721, "c": 5.922, "beta": 113.45}, "sites": [["Bi", "2e", 0, 0.1063, 0.25], ["Bi", "2f", 0.5, 0.3463, 0.25], ["Cr", "2e", 0, 0.6232, 0.25], ["Cr", "2f", 0.5, 0.8755, 0.25], ["O", "4g", 0.086, 0.2896, 0.0039], ["O", "4g", 0.2251, 0.0381, 0.6587], ["O", "4g", 0.2408, 0.4607, 0.7899], ["O", "4g", 0.4191, 0.2096, 0.4736]], "relaxed_in": "r²SCAN+U+rVV10 (U = 1 eV on Cr)", "starting_structure": "a calculated one from the Alexandria database"}, "ground_state": {"method": "r²SCAN+U+rVV10", "program": "our DFT code", "energy_above_hull_meV_per_atom": 59, "magnetic_order": "ferromagnetic", "kind_of_order_is_decided_in_this_method": false}, "notes_on_the_results": {"notes": ["Within 1.5 eV of the Fermi level the density of states, per eV and atom and averaged over about 0.1 eV, is highest (0.62) at +0.85 eV. It stays above half of that from +0.48 to +0.97 eV. Unaveraged, it is under 0.002, as in a gap or a very light band, from about −1.77 to −1.32 eV.", "The remaining notes are on the crystal's structure and ground state.", "Another structure of this formula, one built by analogy with a form of BiVO₄, in space group I4_1/a, lies 7 meV per atom below the crystal.", "The magnetic order is undecided, since the lowest states are too close to rank with confidence.", "The gap depends on the order: in r²SCAN+U+rVV10 and on the same k-points, another state, with opposed spins and no net moment, has a gap of 0.51 eV.", "The electrons with a U may settle in several states, and this is the lowest that a search found in this cell.", "The crystal comes out as a metal with its U, which suits insulators: a U favours moments, and an order of charges or orbitals that would open a gap can be missed."]}, "run_times": {"this_property": ["Our DFT code, r²SCAN+U+rVV10 single point with density of states (24 atoms, 196 k-points, 864-point k-mesh for the density of states, spin-polarised): 4.0 min on 16 vCPUs (AMD EPYC)."]}}